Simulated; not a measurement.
{"material": "amorphous SiO₂/largely crystalline HfO₂ with an oxide layer of 75% Ge and 25% Nb", "family": "dipole layers between amorphous silica and largely crystalline hafnia", "design": {"dopant": "Nb", "codopant": "Ge", "share": 75}, "added_cations_1e14_per_cm2": {"Ge": 5.44, "Nb": 1.81}, "method": "Learned potentials made this structure. NEP89 quenched the two films, and PET-MAD relaxed them, and then, with every mass set to 25 u, melted the middle of the stack at 5000 K, held it at 3200 K for 4.5 ps, cooled it to 1400 K in 9 ps and then to 100 K, and relaxed it. r²SCAN at 500 eV (PAW, Γ point, dipole correction) then relaxed it for up to 12 steps, towards 0.12 eV/Å. Atoms tagged 0 stayed where the potentials put them, and those tagged 2 moved as one body. The undoped stacks' and crystalline oxides' values were calculated beforehand in the DFT code, with the same PAW files. A threshold shift is the vacuum step of a blank, which is the same stack with a layer of HfO₂, less this stack's.", "check_against_measurements": "This method missed its check: for six elements, differences between mean shifts were 0.32 V off, where 0.25 was allowed and predicting no change gives 0.44. That supports a large change's direction, and not its size. The other quantities are unchecked. No measured shift was compared for Ge. No measured shift was compared for Nb.", "limits": "There is no silicon channel, gate metal or fixed charge, and the layer was put at the interface by hand. The potentials have no explicit long-range electrostatics. PET-MAD's energies favour large dipoles more than r²SCAN's do, so it probably exaggerates differences between layers. The slab's free faces can set its gap. The melt's height is fixed by an assumed volume for each oxide, which the added thickness mostly repeats.", "note": "This is one small glass. Its step scatters from glass to glass by 0.6 to 1.2 V, depending on the layer, so only the mean of many is a prediction. A state's shares are as the DFT code divides it among the atoms, and another division would give other shares.", "zero_of_the_shifts": "The blank only adds HfO₂ to HfO₂, which should shift nothing, yet its vacuum step lies 0.26 ± 0.05 V from that of the stack with no layer, for an unknown cause. So the zero of these shifts is unsure by about that much, and those from the blank were mostly more negative than the measured ones. This layer's mean shift is negative from the blank and positive from the stack with no layer, so the calculation doesn't show which way it moves a threshold.", "threshold_shift_of_all_cells_V": {"mean": -0.084, "standard_error": 0.078, "cells": 128, "mean_from_the_stack_with_no_layer": 0.18}, "r2SCAN": {"vacuum_step_hafnia_less_silica_eV": -1.331, "slab_gap_eV": 3.625, "highest_filled_state_shares": {"O": 0.93, "Si": 0.0, "Hf": 0.05, "Ge": 0.0, "Nb": 0.02}, "lowest_empty_state_shares": {"O": 0.31, "Si": 0.0, "Hf": 0.08, "Ge": 0.0, "Nb": 0.6}, "threshold_shift_V": 0.055, "largest_force_left_eV_per_angstrom": 0.111, "dopants": {"Ge": {"effective_coordination_number": 4.13, "oxygen_bond_angstrom": 1.777, "share_of_its_oxygens_on_Si": 0.25, "share_of_its_oxygens_on_Hf": 0.5}, "Nb": {"effective_coordination_number": 4.32, "oxygen_bond_angstrom": 1.877, "share_of_its_oxygens_on_Si": 0.12, "share_of_its_oxygens_on_Hf": 0.62}}, "Si_O_Si_bridges": 45, "oxygens_on_one_Si": 6, "O_O_bonds": 0}, "structure_from_the_learned_potentials": {"cell_angstrom": [10.5, 10.5, 29.0], "elements": "O O O O O O Si O Si Si Si O O O O O Si Si Si O O O O O O Si Si Si O O O Si O O O O Si O O O O Si O O O O Si Si O O Si Si O O Si O O O O O Si Si Si Si O O O Si O O O Si O O Hf O O Hf Hf Hf O O O Hf O O O O Hf O O O Hf O O Hf O O O O Hf O Hf O O Hf O O O O O O Hf Hf Hf O Hf Hf O O O Hf Hf O Hf O O O Hf O Hf O O O O O O O O Hf Hf O O Hf O O O O Ge Nb Ge O Nb Ge O O O O O O O O Ge O O O Ge Ge O", "tags": "0100011001001011101011011001110111101000011011110111000011000001101010102222111211211221221221212221112212222111221111111222111212112121212222111111111111111111111111111", "positions_angstrom": [[2.609, 7.785, 8.066], [6.267, 5.359, 11.555], [5.663, 5.964, 8.283], [4.306, 8.141, 6.118], [8.296, 1.01, 5.954], [7.276, 7.936, 11.83], [9.37, 1.146, 12.016], [8.242, 5.737, 7.278], [5.286, 4.387, 8.217], [9.418, 4.029, 11.414], [10.488, 8.053, 6.232], [6.395, 3.799, 7.207], [4.114, 4.567, 10.529], [2.153, 3.563, 5.498], [6.01, 3.62, 9.5], [1.303, 9.804, 9.169], [2.684, 4.626, 11.209], [8.825, 5.439, 5.791], [1.267, 8.214, 8.871], [3.838, 4.085, 7.555], [4.867, 0.936, 10.071], [2.585, 6.09, 11.877], [0.274, 1.742, 5.788], [8.718, 5.49, 11.572], [5.93, 10.369, 12.225], [6.728, 1.001, 6.284], [0.624, 3.317, 6.032], [3.03, 9.781, 13.043], [7.677, 6.802, 9.601], [10.074, 0.702, 10.634], [6.477, 1.127, 7.912], [5.838, 0.158, 9.043], [0.244, 4.256, 12.347], [6.992, 9.879, 9.94], [5.482, 2.642, 11.917], [6.797, 8.0, 7.302], [0.738, 3.455, 9.15], [1.538, 8.068, 5.714], [9.853, 0.628, 7.982], [2.889, 5.972, 6.042], [6.051, 10.086, 5.861], [1.627, 7.39, 11.757], [1.304, 1.939, 9.258], [4.785, 4.361, 5.138], [3.583, 0.682, 12.411], [1.718, 4.441, 9.949], [4.985, 1.085, 11.68], [0.372, 0.615, 9.25], [9.567, 6.902, 5.494], [9.807, 3.714, 9.871], [7.18, 9.567, 11.549], [7.45, 6.427, 11.157], [9.976, 4.324, 5.462], [4.895, 9.647, 8.182], [7.15, 6.618, 8.095], [6.222, 2.207, 5.301], [4.589, 3.571, 14.649], [1.013, 7.431, 10.263], [7.487, 4.775, 5.029], [0.604, 3.731, 7.586], [3.409, 4.463, 6.021], [5.507, 8.925, 6.864], [6.265, 3.812, 5.587], [5.548, 4.0, 10.99], [2.428, 8.78, 11.922], [0.049, 7.833, 7.883], [8.663, 2.636, 11.868], [2.859, 7.511, 6.482], [9.37, 5.372, 14.464], [9.984, 9.557, 5.883], [8.414, 10.356, 12.261], [9.77, 0.587, 6.375], [8.833, 3.591, 21.957], [1.84, 8.842, 21.964], [7.084, 10.255, 22.443], [3.584, 1.196, 23.971], [7.511, 0.33, 16.156], [3.579, 0.582, 18.488], [1.852, 3.24, 19.924], [5.335, 2.343, 23.545], [1.793, 4.977, 14.559], [8.934, 8.072, 15.349], [3.589, 8.887, 23.923], [0.054, 1.09, 17.873], [3.703, 10.095, 16.617], [1.837, 6.12, 22.155], [7.086, 6.446, 23.967], [0.205, 4.663, 20.387], [7.085, 5.005, 22.441], [1.836, 3.592, 21.96], [6.873, 2.327, 19.635], [5.339, 3.589, 21.958], [3.585, 10.255, 22.446], [7.23, 7.425, 20.301], [8.835, 8.84, 21.961], [6.961, 6.129, 18.675], [0.087, 6.446, 23.969], [5.334, 0.868, 22.157], [7.086, 1.197, 23.967], [8.727, 1.967, 18.168], [8.778, 3.306, 19.772], [2.112, 2.054, 17.943], [8.835, 2.343, 23.542], [3.587, 3.638, 23.917], [10.486, 10.0, 20.398], [1.838, 7.591, 23.547], [1.836, 0.87, 22.156], [0.085, 1.198, 23.97], [3.588, 6.444, 23.968], [3.571, 4.758, 20.155], [8.809, 5.023, 18.719], [2.094, 7.086, 18.928], [0.086, 10.256, 22.445], [3.586, 5.005, 22.441], [8.745, 8.883, 19.84], [7.43, 8.247, 18.18], [5.207, 3.423, 19.823], [3.538, 5.932, 18.158], [6.849, 4.748, 20.281], [0.131, 2.228, 19.734], [1.676, 10.19, 18.438], [5.336, 7.592, 23.543], [1.836, 2.342, 23.545], [0.085, 8.888, 23.92], [5.654, 8.836, 19.829], [3.58, 2.064, 20.08], [10.301, 7.562, 19.79], [8.836, 0.867, 22.155], [1.576, 8.824, 19.858], [5.334, 8.84, 21.958], [0.183, 5.93, 18.756], [9.284, 9.824, 17.986], [5.336, 6.117, 22.152], [6.652, 2.962, 16.319], [7.083, 8.888, 23.917], [2.075, 2.356, 15.013], [7.086, 3.639, 23.919], [5.021, 7.13, 18.883], [0.083, 3.639, 23.916], [0.086, 5.007, 22.442], [8.836, 7.592, 23.546], [8.837, 6.119, 22.155], [5.376, 4.722, 18.023], [6.824, 1.488, 17.68], [6.176, 8.568, 15.936], [3.323, 4.276, 16.653], [4.781, 2.262, 17.808], [5.55, 10.389, 18.453], [5.027, 3.547, 16.46], [8.025, 9.136, 16.575], [0.906, 0.984, 14.583], [3.67, 7.054, 16.459], [4.37, 8.636, 15.756], [1.742, 3.402, 16.808], [1.881, 10.147, 14.095], [3.611, 9.654, 20.126], [1.707, 4.586, 18.31], [7.19, 10.08, 20.383], [2.774, 3.484, 12.379], [0.1, 0.446, 15.969], [10.418, 1.377, 13.222], [7.498, 6.053, 16.667], [2.933, 3.676, 14.096], [0.535, 7.104, 12.937], [0.084, 3.024, 16.75], [10.429, 6.362, 16.855], [8.997, 6.332, 15.873], [0.373, 5.477, 13.609], [4.102, 8.902, 13.894]]}, "structure_after_r2SCAN": {"cell_angstrom": [10.5, 10.5, 29.0], "elements": "O O O O O O Si O Si Si Si O O O O O Si Si Si O O O O O O Si Si Si O O O Si O O O O Si O O O O Si O O O O Si Si O O Si Si O O Si O O O O O Si Si Si Si O O O Si O O O Si O O Hf O O Hf Hf Hf O O O Hf O O O O Hf O O O Hf O O Hf O O O O Hf O Hf O O Hf O O O O O O Hf Hf Hf O Hf Hf O O O Hf Hf O Hf O O O Hf O Hf O O O O O O O O Hf Hf O O Hf O O O O Ge Nb Ge O Nb Ge O O O O O O O O Ge O O O Ge Ge O", "tags": "0100011001001011101011011001110111101000011011110111000011000001101010102222111211211221221221212221112212222111221111111222111212112121212222111111111111111111111111111", "positions_angstrom": [[2.609, 7.785, 8.066], [6.094, 5.416, 11.546], [5.663, 5.964, 8.283], [4.306, 8.141, 6.118], [8.296, 1.01, 5.954], [7.105, 7.958, 11.833], [9.216, 1.147, 11.974], [8.242, 5.737, 7.278], [5.286, 4.387, 8.217], [9.227, 4.021, 11.381], [10.488, 8.053, 6.232], [6.395, 3.799, 7.207], [3.922, 4.606, 10.661], [2.153, 3.563, 5.498], [5.848, 3.645, 9.556], [1.307, 9.844, 9.151], [2.488, 4.733, 11.313], [8.825, 5.439, 5.791], [1.264, 8.249, 8.858], [3.838, 4.085, 7.555], [4.794, 0.972, 10.048], [2.371, 6.206, 11.972], [0.274, 1.742, 5.788], [8.527, 5.478, 11.537], [5.765, 10.39, 12.224], [6.728, 1.001, 6.284], [0.624, 3.317, 6.032], [2.753, 9.932, 13.083], [7.62, 6.843, 9.61], [9.993, 0.646, 10.646], [6.477, 1.127, 7.912], [5.791, 0.189, 9.044], [-0.075, 4.281, 12.464], [6.909, 9.914, 9.964], [5.296, 2.669, 11.948], [6.797, 8.0, 7.302], [0.652, 3.501, 9.173], [1.538, 8.068, 5.714], [9.853, 0.628, 7.982], [2.889, 5.972, 6.042], [6.051, 10.086, 5.861], [1.381, 7.478, 11.787], [1.215, 1.988, 9.341], [4.785, 4.361, 5.138], [3.396, 0.731, 12.344], [1.553, 4.522, 10.027], [4.83, 1.109, 11.668], [0.335, 0.628, 9.276], [9.567, 6.902, 5.494], [9.693, 3.74, 9.848], [7.03, 9.59, 11.568], [7.291, 6.462, 11.149], [9.976, 4.324, 5.462], [4.895, 9.647, 8.182], [7.15, 6.618, 8.095], [6.222, 2.207, 5.301], [4.131, 3.879, 14.8], [0.949, 7.482, 10.236], [7.487, 4.775, 5.029], [0.604, 3.731, 7.586], [3.409, 4.463, 6.021], [5.507, 8.925, 6.864], [6.265, 3.812, 5.587], [5.365, 4.039, 11.041], [2.076, 8.91, 12.033], [0.049, 7.833, 7.883], [8.468, 2.606, 11.742], [2.859, 7.511, 6.482], [8.89, 5.649, 14.458], [9.984, 9.557, 5.883], [8.269, 10.368, 12.27], [9.77, 0.587, 6.375], [8.206, 3.802, 22.05], [1.213, 9.053, 22.057], [6.457, 10.467, 22.536], [2.957, 1.407, 24.064], [6.923, 0.528, 16.258], [2.978, 0.812, 18.582], [1.252, 3.475, 20.013], [4.708, 2.554, 23.638], [1.305, 5.214, 14.624], [8.343, 8.302, 15.386], [2.962, 9.098, 24.016], [-0.53, 1.328, 17.911], [3.131, 10.377, 16.689], [1.21, 6.331, 22.248], [6.459, 6.658, 24.06], [-0.403, 4.891, 20.472], [6.458, 5.216, 22.534], [1.209, 3.803, 22.053], [6.278, 2.56, 19.732], [4.712, 3.8, 22.051], [2.958, 10.466, 22.539], [6.608, 7.654, 20.391], [8.208, 9.051, 22.054], [6.384, 6.365, 18.744], [-0.54, 6.657, 24.062], [4.707, 1.079, 22.25], [6.459, 1.408, 24.06], [8.143, 2.185, 18.257], [8.187, 3.526, 19.86], [1.525, 2.296, 18.032], [8.208, 2.554, 23.635], [2.96, 3.849, 24.01], [9.864, 10.236, 20.487], [1.211, 7.802, 23.64], [1.209, 1.081, 22.249], [-0.542, 1.409, 24.062], [2.96, 6.656, 24.06], [2.964, 4.981, 20.239], [8.212, 5.244, 18.819], [1.488, 7.317, 19.038], [-0.541, 10.468, 22.538], [2.959, 5.216, 22.534], [8.139, 9.122, 19.929], [6.894, 8.45, 18.284], [4.605, 3.653, 19.926], [2.931, 6.184, 18.238], [6.228, 4.988, 20.369], [-0.461, 2.46, 19.795], [1.072, 10.44, 18.54], [4.709, 7.803, 23.636], [1.209, 2.554, 23.638], [-0.542, 9.099, 24.013], [5.033, 9.05, 19.929], [2.975, 2.297, 20.178], [9.687, 7.8, 19.863], [8.208, 1.078, 22.248], [0.956, 9.062, 19.948], [4.707, 9.051, 22.051], [-0.417, 6.166, 18.842], [8.712, 10.054, 18.039], [4.709, 6.328, 22.245], [6.121, 3.199, 16.499], [6.456, 9.1, 24.01], [1.625, 2.598, 15.12], [6.459, 3.851, 24.012], [4.43, 7.366, 18.952], [-0.544, 3.85, 24.009], [-0.542, 5.218, 22.535], [8.209, 7.803, 23.639], [8.21, 6.33, 22.248], [4.79, 4.981, 18.1], [6.241, 1.696, 17.795], [5.568, 8.761, 16.151], [2.751, 4.517, 16.752], [4.194, 2.498, 17.904], [4.937, 10.616, 18.567], [4.496, 3.814, 16.598], [7.441, 9.335, 16.656], [0.585, 1.154, 14.653], [3.023, 7.332, 16.566], [3.788, 8.883, 15.872], [1.175, 3.638, 16.89], [1.678, 10.406, 14.178], [2.989, 9.874, 20.224], [1.103, 4.822, 18.389], [6.577, 10.304, 20.469], [2.481, 3.63, 12.518], [-0.276, 0.653, 16.02], [10.196, 1.467, 13.209], [6.967, 6.268, 16.724], [2.481, 3.935, 14.224], [0.162, 7.186, 12.827], [-0.487, 3.255, 16.8], [9.833, 6.607, 16.943], [8.453, 6.561, 15.895], [-0.096, 5.626, 13.607], [3.782, 9.043, 13.97]]}, "run_times": ["melt and quench of 2 cells with the learned potential PET-MAD, 64 runs (169 atoms): 3,325 to 6,371 s each on 4 vCPUs (AMD EPYC, Intel Xeon).", "r²SCAN relaxation, 128 runs (169 atoms): 109 to 1,990 s each on 16 vCPUs (AMD EPYC, Intel Xeon).", "HSE06 single point, 4 runs (169 atoms): 419 to 728 s each on 16 vCPUs (AMD EPYC, Intel Xeon)."]}